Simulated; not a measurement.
{"material": "amorphous Be₀.₉Ti₀.₁O₁.₁ on monolayer WSe₂", "family": "amorphous insulators on monolayer channels", "design": {"channel": "WSe2", "host": "Be", "guest": "Ti", "share": 0.1, "nitrogen": 0}, "what": "one periodic stack of amorphous Be₀.₉Ti₀.₁O₁.₁ and monolayer WSe₂, with two interfaces", "formula": "Be72Ti8W12H8O92Se24", "method": "A stack is periodic, with one perfect trigonal prismatic sheet of 12 formula units between the two faces of a film of the insulator. The film was melted and quenched alone by the learned potential PET-MAD, with every mass set to 25 u, and four hydrogens on each face, which extra anions balance (two H₂O in an oxide). Restraints kept it within 21 Å, the anions apart, and each hydrogen on an anion near its face. That potential, with D3's dispersion, laid the sheet on the film and set the stack's height. Then r²SCAN+rVV10 relaxed its atoms for up to about eight steps at Γ, and r²SCAN at one other k-point lined up the sheet and the film's middle by the potentials at their atoms. The insulator's edges are medians over 6 cells of the glass alone, which PET-MAD quenched and r²SCAN relaxed. They are from PBE0 with 1/ε∞ of exact exchange, in one snapshot of PET-MAD's zero-point and 300 K vibrations. The sheet is cut from the 2H crystal, as r²SCAN+rVV10 relaxes that. Its edges are the free sheet's in HSE06, each moved as spin–orbit coupling moves r²SCAN's. The code is our DFT code, but for the crystal, the spin–orbit shifts and the glass's ε∞, which are VASP's.", "check_against_measurements": {"summary": "This method failed its check, against 20 barriers for holes by photoemission on MoS₂ and WS₂ of one or more layers. A change of insulator was 1.31 eV off (root mean square), where 0.5 was allowed and predicting no change gives 1.28. The values were 1.0 eV off, and the worst, one each of TiO₂ and ZnO, 2.5 eV. Three changes of channel on silica were 0.95 eV off, against 0.57. Six conduction edges by internal photoemission were from 0.4 eV too low to 1.4 eV too high. These figures are from before hydrogen was tethered to the anions in the melt. The channel's gap, which the barrier for electrons subtracts, is unchecked, as are the density, the permittivity and the bonds.", "properties": {}}, "caveats": ["The barriers rest on the dipoles of the film's faces, which the potential and the assumed amount of hydrogen set, and the standard errors leave that out. The potential feels no long-range field, and nothing keeps a film unpolarised. So a stack's barriers are for the film's middle, between faces whose own can differ by 2 eV. An insulator that is grown on a sheet may meet it quite differently, and its screening of the sheet's gap isn't included.", "A stack has a gap if r²SCAN gives it over 0.3 eV at its one k-point. The others are averaged in, and the mean is unsound if they are the majority.", "By our own rule, a cell is partly crystallised if its cations' strongest Bragg peak is over half a perfect crystal's. Glassy ones have 0.15 to 0.4 of it, and some lie between.", "The hybrid's gaps of these glasses can miss those of real films by about 2 eV either way. Silica's is 9.9 eV against a measured 8.9 (Afanas'ev and Stesmans, 2000).", "The quick quench leaves defects in some films, such as molecules of water, or silicon with under four anions."], "this_stack": {"electron_barrier_ev": 1.808, "hole_barrier_ev": 3.108, "r2scan_gap_at_one_k_point_ev": 2.085}, "mean_of_all_stacks": {"electron_barrier_ev": 1.904, "hole_barrier_ev": 3.011, "percent_with_a_gap": 100.0}, "partly_crystallised": false, "strongest_bragg_peak_of_the_cations": 0.181, "closest_pair_across_without_hydrogen": {"atoms": "Se–Be", "angstrom": 2.99}, "hydrogens_on_no_anion": 0, "oxygens_with_two_or_more_hydrogens": 0, "quench_ps": 15.3, "structure_from_learned_potential": {"lattice_angstrom": [[11.424, 0.0, 0.0], [-5.712, 9.894, 0.0], [0.0, 0.0, 23.457]], "sites_fractional": [["W", 0.2024, 0.6794, 0.0699], ["Se", 0.8701, 0.3474, 0.9984], ["Se", 0.8684, 0.345, 0.1403], ["W", 0.3687, 0.0123, 0.0692], ["Se", 0.0358, 0.6789, 0.9988], ["Se", 0.0358, 0.6797, 0.1409], ["W", 0.2029, 0.1798, 0.0694], ["Se", 0.8692, 0.8442, 0.9981], ["Se", 0.8707, 0.8479, 0.1409], ["W", 0.3683, 0.5113, 0.0708], ["Se", 0.0373, 0.1808, 0.998], ["Se", 0.0359, 0.1793, 0.1402], ["W", 0.5358, 0.8468, 0.07], ["Se", 0.2031, 0.5129, 0.9994], ["Se", 0.2018, 0.5126, 0.1412], ["W", 0.5354, 0.3461, 0.0699], ["Se", 0.2022, 0.0126, 0.9984], ["Se", 0.2028, 0.0129, 0.1405], ["W", 0.7055, 0.6794, 0.0709], ["Se", 0.3696, 0.3472, 0.9986], ["Se", 0.3687, 0.345, 0.1413], ["W", 0.8717, 0.0129, 0.0684], ["Se", 0.5387, 0.679, 0.0022], ["Se", 0.5366, 0.68, 0.141], ["W", 0.7027, 0.1804, 0.0684], ["Se", 0.3693, 0.8451, 0.9986], ["Se", 0.3691, 0.8465, 0.1405], ["W", 0.8691, 0.5128, 0.07], ["Se", 0.535, 0.1797, 0.9979], ["Se", 0.5358, 0.1785, 0.1397], ["W", 0.0357, 0.8458, 0.0696], ["Se", 0.7027, 0.5127, 0.9992], ["Se", 0.7024, 0.5114, 0.1417], ["W", 0.036, 0.3463, 0.0697], ["Se", 0.7023, 0.012, 0.9979], ["Se", 0.7064, 0.0146, 0.1376], ["Be", 0.5478, 0.9851, 0.8018], ["Ti", 0.7017, 0.9553, 0.415], ["Be", 0.2966, 0.7632, 0.3596], ["O", 0.9764, 0.6711, 0.712], ["O", 0.6378, 0.7774, 0.4681], ["O", 0.7342, 0.5651, 0.7755], ["O", 0.9977, 0.2731, 0.7591], ["O", 0.5862, 0.0234, 0.2485], ["Be", 0.1736, 0.1337, 0.4976], ["O", 0.3255, 0.549, 0.6033], ["Be", 0.3127, 0.535, 0.2913], ["O", 0.2331, 0.7865, 0.742], ["O", 0.1709, 0.922, 0.8078], ["Be", 0.5547, 0.1426, 0.4309], ["O", 0.3528, 0.292, 0.4029], ["O", 0.7751, 0.9552, 0.6903], ["Be", 0.5795, 0.1499, 0.264], ["O", 0.2544, 0.824, 0.4654], ["O", 0.1074, 0.5134, 0.5696], ["O", 0.0701, 0.112, 0.6357], ["Be", 0.932, 0.7122, 0.6491], ["Be", 0.2683, 0.9601, 0.439], ["O", 0.4295, 0.9891, 0.5403], ["O", 0.8863, 0.3002, 0.4889], ["Be", 0.5857, 0.3152, 0.6906], ["O", 0.3455, 0.9119, 0.6514], ["O", 0.8065, 0.9778, 0.8017], ["O", 0.1646, 0.6365, 0.6584], ["Be", 0.2226, 0.093, 0.7773], ["O", 0.4787, 0.2435, 0.5566], ["O", 0.5805, 0.3052, 0.8331], ["O", 0.0872, 0.0951, 0.7973], ["Be", 0.5362, 0.704, 0.5229], ["Be", 0.3671, 0.2754, 0.5752], ["Be", 0.3792, 0.3719, 0.6998], ["Be", 0.5883, 0.6156, 0.4454], ["O", 0.5847, 0.72, 0.5881], ["O", 0.874, 0.3981, 0.8369], ["Ti", 0.8466, 0.8976, 0.5061], ["Be", 0.2954, 0.7721, 0.6824], ["Ti", 0.9364, 0.4628, 0.4568], ["Be", 0.2486, 0.672, 0.7825], ["Be", 0.9934, 0.3722, 0.6033], ["O", 0.0947, 0.1086, 0.4272], ["O", 0.2859, 0.7547, 0.8394], ["O", 0.4524, 0.4726, 0.822], ["Be", 0.8281, 0.2535, 0.558], ["Be", 0.7574, 0.1527, 0.4802], ["O", 0.4147, 0.6348, 0.8858], ["O", 0.6954, 0.2936, 0.2756], ["O", 0.1, 0.3725, 0.6566], ["O", 0.4091, 0.8974, 0.3309], ["Be", 0.6686, 0.5565, 0.5136], ["O", 0.5709, 0.2815, 0.4531], ["O", 0.6386, 0.0492, 0.7488], ["O", 0.3643, 0.3402, 0.6332], ["Be", 0.0907, 0.5703, 0.3102], ["Be", 0.0488, 0.9547, 0.4189], ["Be", 0.0862, 0.6341, 0.5961], ["O", 0.2743, 0.2823, 0.5255], ["Be", 0.7364, 0.7562, 0.5968], ["O", 0.5058, 0.3706, 0.7302], ["O", 0.4102, 0.0706, 0.4052], ["Be", 0.4522, 0.1572, 0.8224], ["Be", 0.3614, 0.0603, 0.6658], ["O", 0.6541, 0.0892, 0.4258], ["Be", 0.0683, 0.339, 0.3156], ["O", 0.9031, 0.8474, 0.4392], ["O", 0.7267, 0.4613, 0.5392], ["O", 0.1775, 0.7768, 0.5643], ["Be", 0.6222, 0.1575, 0.7183], ["Be", 0.2929, 0.8797, 0.8085], ["Be", 0.4126, 0.0325, 0.3417], ["Be", 0.9662, 0.0601, 0.5836], ["Be", 0.8452, 0.3518, 0.2866], ["O", 0.9165, 0.2643, 0.2932], ["Be", 0.4045, 0.4871, 0.6271], ["O", 0.9309, 0.6132, 0.6023], ["O", 0.79, 0.7084, 0.541], ["O", 0.6826, 0.4501, 0.6536], ["O", 0.1611, 0.4852, 0.2968], ["O", 0.4813, 0.5546, 0.6836], ["O", 0.4654, 0.1483, 0.2987], ["Be", 0.7302, 0.9635, 0.6292], ["O", 0.1015, 0.5448, 0.7648], ["Be", 0.0745, 0.7731, 0.3637], ["Ti", 0.0804, 0.8531, 0.7284], ["Be", 0.7926, 0.4557, 0.6053], ["Be", 0.3701, 0.0895, 0.5437], ["O", 0.2708, 0.4994, 0.4837], ["Be", 0.2174, 0.8939, 0.6086], ["Be", 0.4609, 0.3471, 0.7994], ["Be", 0.482, 0.6792, 0.7199], ["O", 0.6793, 0.1724, 0.5339], ["O", 0.0227, 0.024, 0.5275], ["O", 0.1896, 0.423, 0.8416], ["O", 0.713, 0.311, 0.7344], ["O", 0.5852, 0.8211, 0.3624], ["Be", 0.3964, 0.1989, 0.4373], ["O", 0.5115, 0.159, 0.6814], ["Be", 0.5798, 0.2992, 0.3123], ["Ti", 0.7382, 0.4047, 0.7977], ["Be", 0.415, 0.7415, 0.8394], ["Be", 0.5191, 0.5996, 0.8579], ["Be", 0.6826, 0.8599, 0.8327], ["Be", 0.61, 0.3038, 0.5222], ["Be", 0.6623, 0.4223, 0.4118], ["Be", 0.4554, 0.4252, 0.3639], ["O", 0.275, 0.0563, 0.6048], ["O", 0.281, 0.0807, 0.4841], ["O", 0.2276, 0.0456, 0.7111], ["O", 0.4352, 0.0179, 0.8132], ["Be", 0.7478, 0.0081, 0.7455], ["Be", 0.485, 0.9133, 0.6503], ["O", 0.9179, 0.6828, 0.3672], ["O", 0.1427, 0.9112, 0.3942], ["O", 0.3469, 0.1962, 0.8088], ["O", 0.1051, 0.2607, 0.3568], ["Be", 0.5709, 0.0494, 0.5647], ["O", 0.5141, 0.539, 0.5076], ["O", 0.8528, 0.3593, 0.6049], ["O", 0.6129, 0.9917, 0.616], ["Be", 0.8717, 0.6199, 0.541], ["Be", 0.1259, 0.7483, 0.5011], ["O", 0.933, 0.8731, 0.7464], ["Ti", 0.0238, 0.397, 0.8085], ["O", 0.8161, 0.927, 0.5873], ["Ti", 0.527, 0.8467, 0.2909], ["O", 0.2646, 0.3701, 0.7385], ["O", 0.6543, 0.7237, 0.7418], ["Be", 0.3433, 0.8385, 0.5221], ["Be", 0.9952, 0.1371, 0.3894], ["O", 0.5564, 0.8733, 0.8339], ["Be", 0.8772, 0.5384, 0.3507], ["O", 0.154, 0.7124, 0.3363], ["Be", 0.9404, 0.9901, 0.7837], ["Be", 0.4689, 0.6789, 0.3847], ["Be", 0.4463, 0.7078, 0.6045], ["O", 0.692, 0.8815, 0.2562], ["Be", 0.2645, 0.5678, 0.5407], ["O", 0.8094, 0.4327, 0.4009], ["O", 0.7065, 0.5756, 0.4435], ["Be", 0.1529, 0.0409, 0.6461], ["Be", 0.1885, 0.5217, 0.6304], ["O", 0.8487, 0.0432, 0.3722], ["O", 0.9755, 0.6365, 0.4909], ["O", 0.7902, 0.7213, 0.6569], ["O", 0.5864, 0.4058, 0.3519], ["O", 0.3959, 0.7332, 0.5394], ["Be", 0.3515, 0.4267, 0.4981], ["O", 0.3779, 0.4409, 0.3011], ["O", 0.9467, 0.2095, 0.5833], ["Be", 0.3254, 0.4733, 0.7912], ["Be", 0.2058, 0.2349, 0.3914], ["O", 0.9362, 0.5005, 0.3], ["Be", 0.06, 0.2363, 0.6263], ["O", 0.0717, 0.8649, 0.6468], ["Be", 0.7934, 0.8298, 0.7056], ["Ti", 0.6465, 0.5579, 0.7008], ["Be", 0.2311, 0.5518, 0.431], ["O", 0.4092, 0.6819, 0.2705], ["Be", 0.0884, 0.6313, 0.7155], ["O", 0.6678, 0.7187, 0.8517], ["O", 0.3311, 0.6648, 0.3908], ["Be", 0.6986, 0.6739, 0.7954], ["O", 0.4955, 0.5651, 0.3938], ["O", 0.0803, 0.5025, 0.4184], ["O", 0.7979, 0.0276, 0.4843], ["O", 0.3751, 0.638, 0.7742], ["Be", 0.124, 0.3363, 0.7186], ["Be", 0.844, 0.6961, 0.4192], ["O", 0.44, 0.7658, 0.6721], ["H", 0.8653, 0.1728, 0.3077], ["H", 0.672, 0.0408, 0.2331], ["H", 0.7422, 0.8459, 0.2751], ["H", 0.4529, 0.4742, 0.275], ["H", 0.1236, 0.9161, 0.8425], ["H", 0.2377, 0.482, 0.8736], ["H", 0.4416, 0.6793, 0.9222], ["H", 0.1089, 0.1821, 0.8121]]}, "structure_after_r2scan": {"lattice_angstrom": [[11.424, 0.0, 0.0], [-5.712, 9.894, 0.0], [0.0, 0.0, 23.457]], "sites_fractional": [["W", 0.2462, 0.6796, 0.0684], ["Se", 0.9143, 0.3474, 0.9963], ["Se", 0.9119, 0.3461, 0.1392], ["W", 0.4129, 0.0129, 0.0674], ["Se", 0.0805, 0.6799, 0.9967], ["Se", 0.0796, 0.6797, 0.1395], ["W", 0.247, 0.1802, 0.0678], ["Se", 0.9138, 0.8461, 0.9965], ["Se", 0.9143, 0.8474, 0.1395], ["W", 0.4129, 0.5124, 0.0686], ["Se", 0.0804, 0.1804, 0.9965], ["Se", 0.0801, 0.1791, 0.1394], ["W", 0.5799, 0.8466, 0.0683], ["Se", 0.2445, 0.5113, 0.9981], ["Se", 0.2459, 0.5124, 0.1398], ["W", 0.5799, 0.3477, 0.0673], ["Se", 0.2462, 0.0132, 0.9964], ["Se", 0.2472, 0.0134, 0.139], ["W", 0.7484, 0.6801, 0.0686], ["Se", 0.4129, 0.3474, 0.9963], ["Se", 0.4137, 0.3462, 0.1394], ["W", 0.9144, 0.0132, 0.0675], ["Se", 0.582, 0.6792, 0.9986], ["Se", 0.5804, 0.6799, 0.1397], ["W", 0.7467, 0.1808, 0.0668], ["Se", 0.4127, 0.8457, 0.9968], ["Se", 0.4129, 0.8467, 0.1392], ["W", 0.9134, 0.5133, 0.0679], ["Se", 0.5793, 0.1804, 0.9958], ["Se", 0.5793, 0.1807, 0.1375], ["W", 0.0801, 0.8465, 0.068], ["Se", 0.7476, 0.5141, 0.9964], ["Se", 0.7467, 0.5126, 0.1394], ["W", 0.0787, 0.3454, 0.0685], ["Se", 0.7464, 0.0125, 0.9962], ["Se", 0.7487, 0.0153, 0.1373], ["Be", 0.5381, 0.9869, 0.8031], ["Ti", 0.6959, 0.954, 0.4127], ["Be", 0.2929, 0.7628, 0.3556], ["O", 0.9656, 0.6706, 0.7135], ["O", 0.6281, 0.7774, 0.4676], ["O", 0.7247, 0.5663, 0.7759], ["O", 0.9872, 0.2756, 0.7624], ["O", 0.5943, 0.0279, 0.2482], ["Be", 0.1668, 0.1346, 0.498], ["O", 0.3146, 0.5491, 0.6044], ["Be", 0.3071, 0.5327, 0.2892], ["O", 0.2207, 0.7859, 0.7434], ["O", 0.1602, 0.9222, 0.81], ["Be", 0.5491, 0.1414, 0.4321], ["O", 0.3444, 0.2895, 0.4017], ["O", 0.7668, 0.9558, 0.6908], ["Be", 0.5818, 0.1509, 0.2642], ["O", 0.2445, 0.8224, 0.4669], ["O", 0.0963, 0.513, 0.5711], ["O", 0.0585, 0.111, 0.6366], ["Be", 0.92, 0.7114, 0.6503], ["Be", 0.261, 0.9579, 0.4389], ["O", 0.4207, 0.99, 0.5413], ["O", 0.8776, 0.3014, 0.4882], ["Be", 0.5751, 0.3167, 0.6928], ["O", 0.334, 0.9115, 0.6532], ["O", 0.7965, 0.9791, 0.8018], ["O", 0.1526, 0.6358, 0.6599], ["Be", 0.2119, 0.0933, 0.7789], ["O", 0.4671, 0.2447, 0.5577], ["O", 0.5694, 0.3062, 0.835], ["O", 0.0768, 0.0963, 0.7977], ["Be", 0.5283, 0.7048, 0.523], ["Be", 0.3526, 0.2726, 0.5773], ["Be", 0.3665, 0.3712, 0.7023], ["Be", 0.5784, 0.6151, 0.4443], ["O", 0.5754, 0.7201, 0.5886], ["O", 0.8623, 0.4002, 0.8388], ["Ti", 0.8418, 0.8989, 0.5058], ["Be", 0.2829, 0.7709, 0.6838], ["Ti", 0.9265, 0.4626, 0.4563], ["Be", 0.2376, 0.6729, 0.7847], ["Be", 0.9814, 0.3713, 0.6031], ["O", 0.0858, 0.1066, 0.4259], ["O", 0.2765, 0.756, 0.8412], ["O", 0.4433, 0.4757, 0.8241], ["Be", 0.8183, 0.2487, 0.5577], ["Be", 0.7539, 0.1486, 0.4791], ["O", 0.4138, 0.6427, 0.8883], ["O", 0.6929, 0.2977, 0.274], ["O", 0.0881, 0.3725, 0.6587], ["O", 0.4065, 0.8973, 0.3278], ["Be", 0.661, 0.5617, 0.5133], ["O", 0.562, 0.2816, 0.4536], ["O", 0.6261, 0.0478, 0.7489], ["O", 0.3506, 0.338, 0.6355], ["Be", 0.086, 0.5716, 0.3084], ["Be", 0.0418, 0.9537, 0.4182], ["Be", 0.0734, 0.6335, 0.5974], ["O", 0.2642, 0.2829, 0.5263], ["Be", 0.7276, 0.7575, 0.5969], ["O", 0.495, 0.3725, 0.7322], ["O", 0.4047, 0.0678, 0.4052], ["Be", 0.4412, 0.1587, 0.8245], ["Be", 0.3502, 0.0609, 0.6674], ["O", 0.6493, 0.0888, 0.4244], ["Be", 0.0628, 0.3394, 0.3141], ["O", 0.8972, 0.846, 0.4395], ["O", 0.714, 0.463, 0.5396], ["O", 0.1636, 0.7761, 0.5659], ["Be", 0.6114, 0.158, 0.719], ["Be", 0.283, 0.8817, 0.8118], ["Be", 0.4102, 0.0314, 0.3411], ["Be", 0.9576, 0.0628, 0.5833], ["Be", 0.8418, 0.3532, 0.2851], ["O", 0.9119, 0.265, 0.2914], ["Be", 0.3901, 0.4846, 0.6291], ["O", 0.918, 0.611, 0.6035], ["O", 0.782, 0.7097, 0.5412], ["O", 0.6712, 0.4508, 0.6549], ["O", 0.156, 0.486, 0.2956], ["O", 0.4681, 0.5544, 0.685], ["O", 0.4659, 0.1477, 0.2985], ["Be", 0.7205, 0.9636, 0.6299], ["O", 0.091, 0.5453, 0.7669], ["Be", 0.0696, 0.7731, 0.3629], ["Ti", 0.071, 0.8521, 0.73], ["Be", 0.7801, 0.4533, 0.6064], ["Be", 0.3617, 0.0902, 0.5437], ["O", 0.262, 0.5019, 0.4844], ["Be", 0.2078, 0.8941, 0.6094], ["Be", 0.4504, 0.3492, 0.802], ["Be", 0.4673, 0.6783, 0.7213], ["O", 0.6765, 0.1527, 0.5336], ["O", 0.0166, 0.0252, 0.528], ["O", 0.1814, 0.4278, 0.8444], ["O", 0.7017, 0.3114, 0.7359], ["O", 0.5794, 0.8192, 0.3607], ["Be", 0.3875, 0.1967, 0.4357], ["O", 0.4999, 0.1603, 0.6831], ["Be", 0.5765, 0.3002, 0.3108], ["Ti", 0.7267, 0.4056, 0.7993], ["Be", 0.4064, 0.743, 0.8406], ["Be", 0.5145, 0.6036, 0.86], ["Be", 0.6744, 0.8627, 0.8339], ["Be", 0.5913, 0.3171, 0.5209], ["Be", 0.6544, 0.4227, 0.4106], ["Be", 0.4472, 0.4234, 0.3622], ["O", 0.2634, 0.056, 0.6057], ["O", 0.2737, 0.0809, 0.4837], ["O", 0.2165, 0.0444, 0.7127], ["O", 0.4252, 0.0196, 0.8152], ["Be", 0.7365, 0.0075, 0.7459], ["Be", 0.4738, 0.913, 0.6534], ["O", 0.9131, 0.6819, 0.3675], ["O", 0.1366, 0.9108, 0.3938], ["O", 0.336, 0.1976, 0.8104], ["O", 0.0976, 0.2614, 0.3564], ["Be", 0.5622, 0.0433, 0.5656], ["O", 0.5056, 0.5397, 0.5072], ["O", 0.839, 0.3554, 0.6045], ["O", 0.6009, 0.9891, 0.6191], ["Be", 0.8621, 0.6198, 0.5419], ["Be", 0.1155, 0.7467, 0.5023], ["O", 0.922, 0.8715, 0.7482], ["Ti", 0.0131, 0.3994, 0.812], ["O", 0.8061, 0.9291, 0.5864], ["Ti", 0.5254, 0.8457, 0.2882], ["O", 0.2532, 0.3717, 0.7413], ["O", 0.6449, 0.7234, 0.7422], ["Be", 0.3362, 0.84, 0.5221], ["Be", 0.9874, 0.1349, 0.3873], ["O", 0.5476, 0.8754, 0.8348], ["Be", 0.8714, 0.5378, 0.3501], ["O", 0.15, 0.7149, 0.3337], ["Be", 0.9303, 0.9902, 0.7845], ["Be", 0.4616, 0.6783, 0.3828], ["Be", 0.4372, 0.7081, 0.6055], ["O", 0.6885, 0.8755, 0.2542], ["Be", 0.2549, 0.5691, 0.5415], ["O", 0.8002, 0.4317, 0.3998], ["O", 0.6982, 0.5764, 0.443], ["Be", 0.1405, 0.0391, 0.647], ["Be", 0.1766, 0.5212, 0.6315], ["O", 0.8417, 0.0409, 0.3691], ["O", 0.965, 0.6342, 0.4921], ["O", 0.7802, 0.7225, 0.6573], ["O", 0.5787, 0.4044, 0.3509], ["O", 0.3865, 0.7344, 0.5406], ["Be", 0.3419, 0.4279, 0.499], ["O", 0.3669, 0.4344, 0.3002], ["O", 0.9401, 0.2112, 0.5834], ["Be", 0.3149, 0.4753, 0.7944], ["Be", 0.1972, 0.2337, 0.3905], ["O", 0.9317, 0.5011, 0.2998], ["Be", 0.0499, 0.2366, 0.6282], ["O", 0.0597, 0.8638, 0.6484], ["Be", 0.7848, 0.8304, 0.7062], ["Ti", 0.634, 0.5591, 0.7019], ["Be", 0.2241, 0.5556, 0.431], ["O", 0.4063, 0.6797, 0.2697], ["Be", 0.0772, 0.6304, 0.7174], ["O", 0.6631, 0.7228, 0.852], ["O", 0.3248, 0.6664, 0.3901], ["Be", 0.6951, 0.6793, 0.7959], ["O", 0.486, 0.5631, 0.3927], ["O", 0.0732, 0.5078, 0.4187], ["O", 0.7987, 0.0284, 0.4806], ["O", 0.3644, 0.6393, 0.7762], ["Be", 0.1127, 0.3392, 0.7212], ["Be", 0.8378, 0.6954, 0.419], ["O", 0.4274, 0.7644, 0.674], ["H", 0.8604, 0.1724, 0.3049], ["H", 0.6785, 0.0439, 0.2313], ["H", 0.7222, 0.8173, 0.2665], ["H", 0.4264, 0.4439, 0.2692], ["H", 0.1089, 0.9117, 0.8441], ["H", 0.2264, 0.4817, 0.878], ["H", 0.4471, 0.6979, 0.922], ["H", 0.0983, 0.1844, 0.8113]]}, "definitions": "The barrier for holes is the channel's valence edge less the insulator's, and that for electrons is the insulator's conduction edge less the channel's. By our own rule, the glass's valence edge passes over one filled level for every 20 anions, which in oxides usually puts it 0.2 to 0.7 eV under the highest, and with nitrogen can put it further. Its conduction edge passes over up to as many empty levels that are spread over fewer than ten atoms.", "run_times": ["r²SCAN and HSE06 on the channel in our DFT code, 2 runs (3 to 12 atoms): 24 to 45 s each on 16 vCPUs (AMD EPYC, Intel Xeon).", "melt, quench and vibrations of the glass with PET-MAD, 6 runs (143 atoms): 4,485 to 5,767 s each on 4 vCPUs (AMD EPYC).", "r²SCAN relaxation of the glass in our DFT code, 6 runs (143 atoms): 129 to 551 s each on 16 vCPUs (AMD EPYC, Intel Xeon).", "levels of the glass in our DFT code, once with HSE06 and twice with dielectric-dependent PBE0, 6 runs (143 atoms): 207 to 788 s each on 16 vCPUs (AMD EPYC, Intel Xeon).", "melt and quench of the film with PET-MAD, 16 runs (180 atoms): 1,360 to 6,644 s each on 4 vCPUs (AMD EPYC, Intel Xeon).", "relaxation of the sheet on the film with PET-MAD and D3, 16 runs (216 atoms): 603 to 1,295 s each on 4 vCPUs (AMD EPYC).", "r²SCAN+rVV10 relaxation of the stack in our DFT code, 16 runs (216 atoms): 62 to 134 s each on 16 vCPUs (AMD EPYC, Intel Xeon)."]}